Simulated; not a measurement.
{"material": "amorphous Ga₀.₈Ti₀.₂O₁.₁₆N₀.₂₉ on SiGe₃", "family": "amorphous insulators on silicon, germanium and other cubic channels", "design": {"channel": "SiGe3", "host": "Ga", "guest": "Ti", "share": 0.2, "nitrogen": 0.2}, "what": "one periodic stack of amorphous Ga₀.₈Ti₀.₂O₁.₁₆N₀.₂₉ and SiGe₃(001), with two interfaces", "formula": "Ga48Ti12Ge64N20O82Si24", "method": "A stack is periodic, with two abrupt interfaces on SiGe₃(001), and has no native oxide, interlayer, hydrogen or fixed charge. The insulator has just enough extra anions to take the electrons of the faces' cut bonds. The channel is an unstrained, ordered cell of eight atoms, and not a random alloy. The insulator was melted and quenched between the faces by the learned potential PET-MAD, with every mass set to 25 u, under restraints that keep the channel whole, its back bonds free of anions, the anions apart and the film unpolarised. Then r²SCAN relaxed it for up to about eight steps at one k-point, with the channel's inner planes held, and lined up the two sides by the potentials at their atoms. The insulator's edges are medians over 6 cells of the glass alone, which PET-MAD quenched and r²SCAN relaxed. They are from PBE0 with 1/ε∞ of exact exchange, in one snapshot of PET-MAD's zero-point and 300 K vibrations. The channel's edges are HSE06's at r²SCAN's lattice, with the valence edge raised as spin–orbit coupling raises r²SCAN's. The code is our DFT code, but for the channel's lattice and spin–orbit shift and the glass's ε∞, which are VASP's.", "check_against_measurements": {"summary": "This method failed its check, against internal photoemission from one group on 12 channels and photoemission from seven groups on silicon. Between channels, a change in the insulator's conduction edge over the channel's valence edge was 0.68 eV off (root mean square), where 0.5 was allowed and predicting no change gives 0.70. A change of insulator was 0.69 eV off for electrons, against 0.64, and 0.87 for holes, against 0.92. Without silica, both were about twice as far off as predicting no change. Against internal photoemission, the conduction edges of insulators other than silica lay 0.5 eV too low on silicon, on average, and 0.5 eV too high on germanium. Barriers for holes were 0.7 eV too high on average, and Al₂O₃'s and HfO₂'s on silicon 0.9 to 2.3 eV too high. Nine of the alloy channels weren't compared, SiGe among them. The channel's gap, which the barrier for electrons subtracts, is unchecked, as are the density, the permittivity and the bonds.", "properties": {}}, "caveats": ["The potential feels no long-range field, and it sets where the ions near the interface end up, and so the interface's dipole. Melting eight pairs again in r²SCAN moved their mean barriers by up to 0.7 eV, and the standard errors leave that out.", "A stack has a gap if r²SCAN gives it over 0.3 eV at its one k-point. The others are averaged in, and the mean is unsound if they are the majority.", "By our own rule, a cell is partly crystallised if its cations' strongest Bragg peak is over half a perfect crystal's. Glassy ones have 0.15 to 0.4 of it, and some lie between.", "The hybrid's gaps of these glasses can miss those of real films by about 2 eV either way. Silica's is 9.9 eV against a measured 8.9 (Afanas'ev and Stesmans, 2000)."], "this_stack": {"electron_barrier_ev": 0.646, "hole_barrier_ev": 2.827, "r2scan_gap_at_one_k_point_ev": 0.795}, "mean_of_all_stacks": {"electron_barrier_ev": 0.581, "hole_barrier_ev": 2.89, "percent_with_a_gap": 90.0}, "partly_crystallised": false, "strongest_bragg_peak_of_the_cations": 0.15, "mean_atom_of_the_channel_faces": {"bonds_to_insulator_anions": 2.062, "bonds_to_insulator_cations": 0.062, "bonds_along_the_face": 0.0, "share_with_under_four_bonds": 0.062}, "largest_force_left_ev_angstrom": 0.271, "quench_ps": 14.1, "structure_from_learned_potential": {"lattice_angstrom": [[11.229, 0.0, 0.0], [0.0, 11.229, 0.0], [0.0, 0.0, 34.558]], "sites_fractional": [["Ge", 0.9802, 0.9737, 0.4078], ["Ge", 0.26, 0.2772, 0.4089], ["Ge", 0.9922, 0.4802, 0.403], ["Ge", 0.3013, 0.7761, 0.4091], ["Ge", 0.4972, 0.9863, 0.4012], ["Ge", 0.7323, 0.2089, 0.4075], ["Ge", 0.489, 0.485, 0.4078], ["Ge", 0.7805, 0.7637, 0.3957], ["Ge", 0.3682, 0.1272, 0.3676], ["Ge", 0.3826, 0.6246, 0.3648], ["Ge", 0.8761, 0.1128, 0.3644], ["Ge", 0.8927, 0.6219, 0.3598], ["Si", 0.1297, 0.3745, 0.3627], ["Si", 0.1402, 0.876, 0.3706], ["Si", 0.6314, 0.3695, 0.3694], ["Si", 0.6296, 0.8739, 0.3611], ["Si", 0.2477, 0.0015, 0.3271], ["Si", 0.2505, 0.5025, 0.3254], ["Si", 0.7488, 0.9989, 0.3234], ["Si", 0.7502, 0.4969, 0.3267], ["Ge", 0.001, 0.2489, 0.3255], ["Ge", 0.0165, 0.7585, 0.3251], ["Ge", 0.5012, 0.2521, 0.3273], ["Ge", 0.5034, 0.7491, 0.3237], ["Ge", 0.1264, 0.1236, 0.2843], ["Ge", 0.3736, 0.3764, 0.2843], ["Ge", 0.1264, 0.6236, 0.2843], ["Ge", 0.3736, 0.8764, 0.2843], ["Ge", 0.6264, 0.1236, 0.2843], ["Ge", 0.8736, 0.3764, 0.2843], ["Ge", 0.6264, 0.6236, 0.2843], ["Ge", 0.8736, 0.8764, 0.2843], ["Ge", 0.0014, 0.9986, 0.2428], ["Ge", 0.2486, 0.2514, 0.2428], ["Ge", 0.0014, 0.4986, 0.2428], ["Ge", 0.2486, 0.7514, 0.2428], ["Ge", 0.5014, 0.9986, 0.2428], ["Ge", 0.7486, 0.2514, 0.2428], ["Ge", 0.5014, 0.4986, 0.2428], ["Ge", 0.7486, 0.7514, 0.2428], ["Ge", 0.3736, 0.1236, 0.2022], ["Ge", 0.3736, 0.6236, 0.2022], ["Ge", 0.8736, 0.1236, 0.2022], ["Ge", 0.8736, 0.6236, 0.2022], ["Si", 0.1264, 0.3764, 0.2022], ["Si", 0.1264, 0.8764, 0.2022], ["Si", 0.6264, 0.3764, 0.2022], ["Si", 0.6264, 0.8764, 0.2022], ["Si", 0.2486, 0.9986, 0.1625], ["Si", 0.2486, 0.4986, 0.1625], ["Si", 0.7486, 0.9986, 0.1625], ["Si", 0.7486, 0.4986, 0.1625], ["Ge", 0.0014, 0.2514, 0.1625], ["Ge", 0.0014, 0.7514, 0.1625], ["Ge", 0.5014, 0.2514, 0.1625], ["Ge", 0.5014, 0.7514, 0.1625], ["Ge", 0.1264, 0.1236, 0.1218], ["Ge", 0.3736, 0.3764, 0.1218], ["Ge", 0.1264, 0.6236, 0.1218], ["Ge", 0.3736, 0.8764, 0.1218], ["Ge", 0.6264, 0.1236, 0.1218], ["Ge", 0.8736, 0.3764, 0.1218], ["Ge", 0.6264, 0.6236, 0.1218], ["Ge", 0.8736, 0.8764, 0.1218], ["Ge", 0.9991, 0.0042, 0.0779], ["Ge", 0.2429, 0.2584, 0.0789], ["Ge", 0.9948, 0.5037, 0.0816], ["Ge", 0.25, 0.748, 0.079], ["Ge", 0.5086, 0.995, 0.0814], ["Ge", 0.7488, 0.2575, 0.0794], ["Ge", 0.5008, 0.4976, 0.0745], ["Ge", 0.7531, 0.7502, 0.0791], ["Ge", 0.3733, 0.1182, 0.0449], ["Ge", 0.3542, 0.6118, 0.0332], ["Ge", 0.8499, 0.1153, 0.0374], ["Ge", 0.8607, 0.6089, 0.0385], ["Si", 0.1128, 0.3879, 0.0389], ["Si", 0.132, 0.8794, 0.0387], ["Si", 0.6511, 0.3904, 0.0315], ["Si", 0.6367, 0.8805, 0.038], ["Si", 0.2858, 0.9765, 0.0005], ["Si", 0.1816, 0.5204, 0.9879], ["Si", 0.6999, 0.9902, 0.9786], ["Si", 0.7652, 0.4765, 0.9687], ["Ge", 0.9693, 0.2696, 0.0017], ["Ge", 0.0084, 0.7358, 0.0041], ["Ge", 0.5295, 0.2191, 0.0076], ["Ge", 0.4871, 0.7616, 0.0048], ["O", 0.8603, 0.0642, 0.6062], ["Ti", 0.2125, 0.9466, 0.633], ["O", 0.1421, 0.4634, 0.5294], ["O", 0.2525, 0.0958, 0.6103], ["Ga", 0.3962, 0.7904, 0.661], ["Ga", 0.9828, 0.8743, 0.8643], ["O", 0.3834, 0.8769, 0.9879], ["O", 0.5385, 0.1461, 0.8177], ["Ga", 0.8083, 0.0513, 0.8516], ["Ti", 0.3665, 0.9184, 0.4892], ["O", 0.5397, 0.448, 0.7224], ["O", 0.0441, 0.4924, 0.8937], ["O", 0.9837, 0.6029, 0.826], ["O", 0.8212, 0.1562, 0.8126], ["Ti", 0.7087, 0.8584, 0.536], ["O", 0.0762, 0.5182, 0.4442], ["N", 0.0434, 0.3499, 0.8021], ["Ti", 0.4195, 0.7893, 0.5661], ["N", 0.0139, 0.2172, 0.9541], ["O", 0.8696, 0.8679, 0.4224], ["O", 0.2749, 0.0619, 0.9626], ["O", 0.2241, 0.9889, 0.4816], ["Ga", 0.3974, 0.5212, 0.6279], ["Ga", 0.0796, 0.6442, 0.9144], ["Ga", 0.381, 0.6242, 0.4783], ["O", 0.8879, 0.5206, 0.5492], ["Ga", 0.5466, 0.0192, 0.6788], ["O", 0.4286, 0.5585, 0.8658], ["Ga", 0.058, 0.6297, 0.7803], ["O", 0.7783, 0.4507, 0.6959], ["O", 0.3762, 0.9461, 0.5469], ["Ga", 0.0507, 0.1569, 0.7148], ["O", 0.8081, 0.0719, 0.9618], ["Ti", 0.5728, 0.1487, 0.868], ["Ti", 0.8063, 0.1124, 0.6577], ["O", 0.7012, 0.3813, 0.9365], ["Ga", 0.7108, 0.8519, 0.8132], ["O", 0.8375, 0.2972, 0.5562], ["O", 0.372, 0.4842, 0.5081], ["O", 0.5371, 0.4348, 0.8089], ["N", 0.3447, 0.8592, 0.6124], ["O", 0.9701, 0.5602, 0.7406], ["N", 0.6183, 0.9186, 0.7727], ["Ga", 0.5774, 0.0863, 0.7692], ["N", 0.5219, 0.5502, 0.4573], ["Ga", 0.505, 0.6009, 0.7091], ["O", 0.9735, 0.3494, 0.4958], ["O", 0.6089, 0.0896, 0.4235], ["O", 0.9519, 0.1169, 0.6772], ["O", 0.7304, 0.2483, 0.6559], ["N", 0.9306, 0.7361, 0.8951], ["O", 0.5829, 0.4087, 0.5526], ["O", 0.2828, 0.3481, 0.8478], ["Ga", 0.4118, 0.0369, 0.5943], ["O", 0.6554, 0.6624, 0.6991], ["O", 0.9183, 0.8303, 0.9748], ["Ga", 0.5303, 0.3791, 0.9328], ["O", 0.1285, 0.9058, 0.8468], ["O", 0.2041, 0.5331, 0.7839], ["Ti", 0.6832, 0.5267, 0.8153], ["Ga", 0.2901, 0.4914, 0.5538], ["O", 0.5367, 0.8544, 0.6812], ["O", 0.4711, 0.076, 0.7227], ["O", 0.808, 0.8295, 0.6456], ["N", 0.3948, 0.6263, 0.6688], ["O", 0.5264, 0.4049, 0.6344], ["O", 0.1603, 0.7542, 0.7729], ["Ga", 0.4865, 0.3229, 0.5892], ["Ga", 0.8653, 0.0822, 0.486], ["O", 0.9812, 0.1064, 0.5242], ["O", 0.4779, 0.5205, 0.9463], ["Ga", 0.9048, 0.8946, 0.609], ["N", 0.0968, 0.6374, 0.9707], ["O", 0.9388, 0.295, 0.889], ["N", 0.7098, 0.6873, 0.8256], ["O", 0.8659, 0.9041, 0.8263], ["Ga", 0.467, 0.852, 0.7719], ["Ga", 0.676, 0.6152, 0.4709], ["N", 0.329, 0.9449, 0.7731], ["N", 0.4799, 0.0431, 0.8985], ["N", 0.7342, 0.1716, 0.8887], ["Ga", 0.2137, 0.8828, 0.8051], ["O", 0.5122, 0.0801, 0.6328], ["Ti", 0.3699, 0.6976, 0.8752], ["Ga", 0.3122, 0.0114, 0.725], ["Ga", 0.2172, 0.2416, 0.5829], ["Ti", 0.9857, 0.403, 0.5472], ["O", 0.6192, 0.2451, 0.7519], ["O", 0.3709, 0.3858, 0.422], ["O", 0.7164, 0.4634, 0.4919], ["O", 0.6888, 0.885, 0.9431], ["N", 0.2352, 0.1927, 0.53], ["O", 0.7232, 0.0096, 0.5048], ["N", 0.7995, 0.4664, 0.8523], ["Ga", 0.5763, 0.9076, 0.9015], ["O", 0.278, 0.907, 0.6828], ["N", 0.7658, 0.2067, 0.4619], ["O", 0.3949, 0.7571, 0.5109], ["Ga", 0.5364, 0.4229, 0.4996], ["Ga", 0.3028, 0.6617, 0.7809], ["Ti", 0.1383, 0.1262, 0.4914], ["O", 0.8437, 0.8523, 0.5618], ["N", 0.3329, 0.3138, 0.7651], ["Ga", 0.745, 0.4388, 0.565], ["Ga", 0.8477, 0.646, 0.8556], ["O", 0.2254, 0.6916, 0.8956], ["O", 0.9361, 0.0193, 0.8897], ["O", 0.191, 0.4241, 0.9533], ["Ga", 0.8293, 0.3632, 0.4701], ["O", 0.5779, 0.0772, 0.9791], ["O", 0.0662, 0.9003, 0.6187], ["Ga", 0.9766, 0.4349, 0.8463], ["N", 0.1804, 0.2538, 0.4546], ["Ga", 0.7348, 0.3515, 0.7368], ["O", 0.9006, 0.4219, 0.9731], ["Ga", 0.8238, 0.7553, 0.9403], ["Ga", 0.9992, 0.402, 0.7487], ["Ga", 0.3962, 0.1792, 0.5168], ["O", 0.056, 0.1038, 0.7635], ["O", 0.4563, 0.258, 0.961], ["O", 0.9945, 0.0467, 0.4537], ["O", 0.4696, 0.1745, 0.5656], ["O", 0.2203, 0.131, 0.7017], ["Ga", 0.7733, 0.3352, 0.8856], ["O", 0.5134, 0.2632, 0.4887], ["Ti", 0.7251, 0.821, 0.6897], ["Ga", 0.0484, 0.3667, 0.9295], ["O", 0.469, 0.0487, 0.489], ["Ga", 0.2547, 0.2775, 0.7224], ["O", 0.6969, 0.7397, 0.503], ["O", 0.1002, 0.3246, 0.7137], ["O", 0.8834, 0.284, 0.745], ["Ga", 0.7986, 0.5992, 0.7238], ["N", 0.734, 0.616, 0.9506], ["O", 0.2614, 0.6883, 0.4495], ["O", 0.5063, 0.7589, 0.9045], ["Ga", 0.6906, 0.4106, 0.6517], ["O", 0.7468, 0.4992, 0.7675], ["O", 0.0534, 0.2778, 0.5844], ["N", 0.4104, 0.8825, 0.4329], ["O", 0.7365, 0.6453, 0.4247], ["N", 0.3207, 0.3805, 0.594], ["Ga", 0.9557, 0.1993, 0.7904], ["O", 0.8335, 0.7631, 0.7232], ["O", 0.4397, 0.6918, 0.7534], ["O", 0.5226, 0.3122, 0.8834], ["Ga", 0.9293, 0.1691, 0.5718], ["Ga", 0.2163, 0.3695, 0.8015], ["O", 0.35, 0.758, 0.824], ["O", 0.7131, 0.0085, 0.6874], ["Ga", 0.4191, 0.1013, 0.943], ["Ti", 0.8932, 0.1414, 0.9217], ["O", 0.8718, 0.3861, 0.4189], ["Ga", 0.616, 0.126, 0.4779], ["Ga", 0.4295, 0.4043, 0.8501], ["O", 0.6639, 0.953, 0.8579], ["O", 0.5764, 0.8256, 0.5678], ["Ga", 0.5652, 0.6568, 0.9489], ["Ga", 0.492, 0.3541, 0.7622], ["O", 0.3676, 0.6199, 0.5802], ["Ga", 0.1267, 0.4012, 0.4768], ["O", 0.7546, 0.4919, 0.6131]]}, "structure_after_r2scan": {"lattice_angstrom": [[11.229, 0.0, 0.0], [0.0, 11.229, 0.0], [0.0, 0.0, 34.558]], "sites_fractional": [["Ge", 0.9799, 0.9755, 0.4074], ["Ge", 0.2588, 0.2776, 0.4089], ["Ge", 0.9903, 0.4824, 0.4034], ["Ge", 0.3004, 0.7759, 0.4094], ["Ge", 0.4966, 0.9868, 0.401], ["Ge", 0.7304, 0.2054, 0.4078], ["Ge", 0.4873, 0.4826, 0.4077], ["Ge", 0.7813, 0.7649, 0.3973], ["Ge", 0.3674, 0.1277, 0.3682], ["Ge", 0.3823, 0.6247, 0.3651], ["Ge", 0.875, 0.113, 0.3643], ["Ge", 0.8907, 0.6243, 0.3604], ["Si", 0.1278, 0.3753, 0.3636], ["Si", 0.14, 0.8763, 0.3713], ["Si", 0.6312, 0.3679, 0.3704], ["Si", 0.6287, 0.872, 0.3625], ["Si", 0.2477, 0.0017, 0.3269], ["Si", 0.2495, 0.5018, 0.3252], ["Si", 0.7477, 0.9967, 0.3235], ["Si", 0.7506, 0.4967, 0.3268], ["Ge", 0.0011, 0.2494, 0.3252], ["Ge", 0.016, 0.7585, 0.3251], ["Ge", 0.5011, 0.2521, 0.3273], ["Ge", 0.5036, 0.7491, 0.3236], ["Ge", 0.1264, 0.1236, 0.2843], ["Ge", 0.3736, 0.3764, 0.2843], ["Ge", 0.1264, 0.6236, 0.2843], ["Ge", 0.3736, 0.8764, 0.2843], ["Ge", 0.6264, 0.1236, 0.2843], ["Ge", 0.8736, 0.3764, 0.2843], ["Ge", 0.6264, 0.6236, 0.2843], ["Ge", 0.8736, 0.8764, 0.2843], ["Ge", 0.0014, 0.9986, 0.2428], ["Ge", 0.2486, 0.2514, 0.2428], ["Ge", 0.0014, 0.4986, 0.2428], ["Ge", 0.2486, 0.7514, 0.2428], ["Ge", 0.5014, 0.9986, 0.2428], ["Ge", 0.7486, 0.2514, 0.2428], ["Ge", 0.5014, 0.4986, 0.2428], ["Ge", 0.7486, 0.7514, 0.2428], ["Ge", 0.3736, 0.1236, 0.2022], ["Ge", 0.3736, 0.6236, 0.2022], ["Ge", 0.8736, 0.1236, 0.2022], ["Ge", 0.8736, 0.6236, 0.2022], ["Si", 0.1264, 0.3764, 0.2022], ["Si", 0.1264, 0.8764, 0.2022], ["Si", 0.6264, 0.3764, 0.2022], ["Si", 0.6264, 0.8764, 0.2022], ["Si", 0.2486, 0.9986, 0.1625], ["Si", 0.2486, 0.4986, 0.1625], ["Si", 0.7486, 0.9986, 0.1625], ["Si", 0.7486, 0.4986, 0.1625], ["Ge", 0.0014, 0.2514, 0.1625], ["Ge", 0.0014, 0.7514, 0.1625], ["Ge", 0.5014, 0.2514, 0.1625], ["Ge", 0.5014, 0.7514, 0.1625], ["Ge", 0.1264, 0.1236, 0.1218], ["Ge", 0.3736, 0.3764, 0.1218], ["Ge", 0.1264, 0.6236, 0.1218], ["Ge", 0.3736, 0.8764, 0.1218], ["Ge", 0.6264, 0.1236, 0.1218], ["Ge", 0.8736, 0.3764, 0.1218], ["Ge", 0.6264, 0.6236, 0.1218], ["Ge", 0.8736, 0.8764, 0.1218], ["Ge", 0.9997, 0.9969, 0.0774], ["Ge", 0.2409, 0.2593, 0.0801], ["Ge", 0.9919, 0.5067, 0.0817], ["Ge", 0.2491, 0.7468, 0.08], ["Ge", 0.5036, 0.998, 0.083], ["Ge", 0.7411, 0.2556, 0.0777], ["Ge", 0.4954, 0.5011, 0.0757], ["Ge", 0.7522, 0.7498, 0.0799], ["Ge", 0.3629, 0.1151, 0.0466], ["Ge", 0.3501, 0.6133, 0.0332], ["Ge", 0.8697, 0.1312, 0.0354], ["Ge", 0.8521, 0.6055, 0.0381], ["Si", 0.1159, 0.3924, 0.0402], ["Si", 0.1278, 0.8705, 0.0389], ["Si", 0.6355, 0.3896, 0.0324], ["Si", 0.6274, 0.879, 0.0416], ["Si", 0.2759, 0.9737, 0.0034], ["Si", 0.1791, 0.5161, 0.9875], ["Si", 0.6837, 0.991, 0.9855], ["Si", 0.7511, 0.4756, 0.9758], ["Ge", 0.9725, 0.2881, 0.0021], ["Ge", 0.0033, 0.7286, 0.0056], ["Ge", 0.5124, 0.219, 0.0103], ["Ge", 0.4806, 0.7655, 0.0063], ["O", 0.8685, 0.066, 0.6072], ["Ti", 0.2095, 0.9415, 0.6327], ["O", 0.1424, 0.4626, 0.5299], ["O", 0.249, 0.0913, 0.6113], ["Ga", 0.3897, 0.7809, 0.66], ["Ga", 0.961, 0.8684, 0.8689], ["O", 0.3795, 0.8829, 0.9886], ["O", 0.5152, 0.1404, 0.8237], ["Ga", 0.7869, 0.0443, 0.8602], ["Ti", 0.3678, 0.916, 0.4883], ["O", 0.5132, 0.4467, 0.7284], ["O", 0.0331, 0.4832, 0.8938], ["O", 0.9539, 0.5944, 0.8273], ["O", 0.8038, 0.1511, 0.8218], ["Ti", 0.7055, 0.8569, 0.5367], ["O", 0.0736, 0.52, 0.4451], ["N", 0.0219, 0.34, 0.8057], ["Ti", 0.419, 0.7869, 0.5657], ["N", 0.0079, 0.2153, 0.9562], ["O", 0.8669, 0.8746, 0.423], ["O", 0.2488, 0.0592, 0.9663], ["O", 0.2253, 0.9888, 0.4809], ["Ga", 0.3959, 0.5126, 0.6283], ["Ga", 0.0681, 0.6355, 0.9154], ["Ga", 0.3837, 0.6231, 0.4779], ["O", 0.8855, 0.5192, 0.553], ["Ga", 0.533, 0.014, 0.6823], ["O", 0.4181, 0.5511, 0.8742], ["Ga", 0.0287, 0.6228, 0.782], ["O", 0.7513, 0.4343, 0.7003], ["O", 0.3737, 0.9432, 0.5477], ["Ga", 0.0324, 0.1309, 0.7217], ["O", 0.8059, 0.0762, 0.9828], ["Ti", 0.5541, 0.1434, 0.8735], ["Ti", 0.7958, 0.0757, 0.661], ["O", 0.6855, 0.38, 0.9417], ["Ga", 0.6798, 0.8473, 0.8209], ["O", 0.8381, 0.295, 0.5559], ["O", 0.3768, 0.4854, 0.5091], ["O", 0.5153, 0.4288, 0.814], ["N", 0.341, 0.8551, 0.6123], ["O", 0.9445, 0.5454, 0.7428], ["N", 0.5815, 0.9109, 0.7819], ["Ga", 0.5485, 0.0776, 0.7746], ["N", 0.5238, 0.5488, 0.4571], ["Ga", 0.4823, 0.5986, 0.7134], ["O", 0.9716, 0.3531, 0.4964], ["O", 0.6075, 0.0893, 0.4243], ["O", 0.9339, 0.0807, 0.6854], ["O", 0.7265, 0.2177, 0.6593], ["N", 0.9171, 0.7267, 0.898], ["O", 0.583, 0.4078, 0.5542], ["O", 0.2601, 0.3514, 0.8522], ["Ga", 0.41, 0.0318, 0.595], ["O", 0.6347, 0.6623, 0.7071], ["O", 0.9127, 0.8265, 0.9768], ["Ga", 0.5157, 0.3789, 0.9371], ["O", 0.0959, 0.9129, 0.8461], ["O", 0.1766, 0.5347, 0.7879], ["Ti", 0.6617, 0.5194, 0.8201], ["Ga", 0.2909, 0.4907, 0.5538], ["O", 0.5301, 0.8476, 0.6794], ["O", 0.4515, 0.0645, 0.726], ["O", 0.7935, 0.8812, 0.6482], ["N", 0.3874, 0.6179, 0.6689], ["O", 0.5236, 0.3909, 0.6363], ["O", 0.1229, 0.7551, 0.7761], ["Ga", 0.4858, 0.3189, 0.5893], ["Ga", 0.867, 0.0811, 0.486], ["O", 0.9829, 0.1067, 0.5244], ["O", 0.4675, 0.5189, 0.9536], ["Ga", 0.9039, 0.8997, 0.6083], ["N", 0.0893, 0.6301, 0.9711], ["O", 0.9208, 0.2831, 0.8933], ["N", 0.6858, 0.6805, 0.8311], ["O", 0.8371, 0.8982, 0.8333], ["Ga", 0.4303, 0.8421, 0.7838], ["Ga", 0.6766, 0.613, 0.4715], ["N", 0.2942, 0.9408, 0.776], ["N", 0.4573, 0.045, 0.9041], ["N", 0.7185, 0.1647, 0.8986], ["Ga", 0.1482, 0.9116, 0.7981], ["O", 0.5042, 0.0733, 0.6357], ["Ti", 0.3593, 0.6939, 0.8773], ["Ga", 0.2987, 0.9936, 0.7261], ["Ga", 0.2168, 0.2389, 0.5826], ["Ti", 0.9859, 0.4043, 0.5476], ["O", 0.5908, 0.2379, 0.7576], ["O", 0.3691, 0.3861, 0.4233], ["O", 0.7155, 0.461, 0.493], ["O", 0.6809, 0.9, 0.947], ["N", 0.2375, 0.1884, 0.5306], ["O", 0.7254, 0.0072, 0.506], ["N", 0.7791, 0.4586, 0.8573], ["Ga", 0.5546, 0.9108, 0.9095], ["O", 0.2722, 0.8975, 0.6827], ["N", 0.7664, 0.2048, 0.4622], ["O", 0.398, 0.7566, 0.5108], ["Ga", 0.5391, 0.4212, 0.5], ["Ga", 0.2695, 0.6685, 0.783], ["Ti", 0.1401, 0.1244, 0.4912], ["O", 0.839, 0.8448, 0.5636], ["N", 0.3071, 0.3095, 0.7698], ["Ga", 0.7453, 0.4318, 0.5674], ["Ga", 0.8256, 0.6388, 0.8602], ["O", 0.2101, 0.6894, 0.8944], ["O", 0.9137, 0.0091, 0.8987], ["O", 0.187, 0.4194, 0.9526], ["Ga", 0.8281, 0.3624, 0.4701], ["O", 0.5711, 0.085, 0.9832], ["O", 0.0635, 0.8924, 0.6195], ["Ga", 0.9527, 0.4302, 0.848], ["N", 0.1797, 0.253, 0.4552], ["Ga", 0.7085, 0.3412, 0.7426], ["O", 0.8855, 0.4137, 0.9769], ["Ga", 0.8171, 0.7473, 0.9445], ["Ga", 0.9721, 0.3873, 0.7527], ["Ga", 0.3985, 0.1743, 0.5178], ["O", 0.033, 0.0764, 0.7718], ["O", 0.4343, 0.2594, 0.9644], ["O", 0.9963, 0.0481, 0.4536], ["O", 0.4697, 0.1693, 0.5673], ["O", 0.1986, 0.1149, 0.7072], ["Ga", 0.7565, 0.3306, 0.8927], ["O", 0.5168, 0.2605, 0.4909], ["Ti", 0.709, 0.8242, 0.692], ["Ga", 0.0511, 0.3542, 0.9272], ["O", 0.4719, 0.0447, 0.4904], ["Ga", 0.2315, 0.261, 0.728], ["O", 0.6881, 0.7358, 0.5053], ["O", 0.0733, 0.2995, 0.7206], ["O", 0.8561, 0.2692, 0.7521], ["Ga", 0.7746, 0.5877, 0.7258], ["N", 0.7229, 0.6121, 0.953], ["O", 0.263, 0.6904, 0.4507], ["O", 0.4903, 0.7599, 0.9077], ["Ga", 0.6865, 0.3797, 0.6536], ["O", 0.7244, 0.4915, 0.7721], ["O", 0.0543, 0.2786, 0.5845], ["N", 0.4105, 0.8836, 0.4331], ["O", 0.758, 0.6476, 0.4296], ["N", 0.3213, 0.3784, 0.594], ["Ga", 0.9345, 0.1876, 0.7965], ["O", 0.8234, 0.7512, 0.7188], ["O", 0.4019, 0.695, 0.7528], ["O", 0.5048, 0.307, 0.8881], ["Ga", 0.9307, 0.1696, 0.572], ["Ga", 0.1928, 0.371, 0.8056], ["O", 0.3526, 0.7438, 0.8249], ["O", 0.693, 0.0001, 0.6996], ["Ga", 0.3863, 0.1099, 0.9456], ["Ti", 0.8785, 0.1393, 0.9283], ["O", 0.8702, 0.3878, 0.4193], ["Ga", 0.618, 0.124, 0.4788], ["Ga", 0.4096, 0.4003, 0.8554], ["O", 0.6392, 0.9557, 0.8648], ["O", 0.575, 0.8282, 0.5694], ["Ga", 0.5551, 0.6552, 0.952], ["Ga", 0.4661, 0.3512, 0.7672], ["O", 0.3694, 0.6178, 0.581], ["Ga", 0.1246, 0.4009, 0.4764], ["O", 0.7583, 0.4655, 0.6176]]}, "definitions": "The barrier for holes is the channel's valence edge less the insulator's, and that for electrons is the insulator's conduction edge less the channel's. By our own rule, the glass's valence edge passes over one filled level for every 20 anions, which in oxides usually puts it 0.2 to 0.7 eV under the highest, and with nitrogen can put it further. Its conduction edge passes over up to as many empty levels that are spread over fewer than ten atoms.", "run_times": ["r²SCAN and HSE06 on the channel's crystal in our DFT code (8 atoms): 227 s on 16 vCPUs (AMD EPYC).", "melt, quench and vibrations of the glass with PET-MAD, 6 runs (123 atoms): 2,205 to 3,035 s each on 4 vCPUs (AMD EPYC).", "r²SCAN relaxation of the glass in our DFT code, 6 runs (123 atoms): 176 to 887 s each on 16 vCPUs (AMD EPYC, Intel Xeon).", "levels of the glass in our DFT code, once with HSE06 and twice with dielectric-dependent PBE0, 6 runs (123 atoms): 501 to 968 s each on 16 vCPUs (AMD EPYC, Intel Xeon).", "melt and quench of the insulator on the channel with PET-MAD, 10 runs (250 atoms): 577 to 1,654 s each on 16 vCPUs (AMD EPYC, Intel Xeon).", "r²SCAN relaxation of the stack in our DFT code, 10 runs (250 atoms): 303 to 751 s each on 16 vCPUs (AMD EPYC, Intel Xeon)."]}